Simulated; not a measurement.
{"subject": "A step of wet etching: the Si–Si bond of Si(SiH₃)F₂–SiH₃, attacked in water by peracetic acid with HF, as an oxidant, with 3 further water molecules", "context": "The cluster is a free molecule that stands for one site of silicon, with no lattice to hold it. The etchant is met in mixtures of HF, H₂O₂ and acetic acid. Clusters and etchants are crossed systematically, so this needn't be a workable etch, and one step's rate isn't a film's etch rate.", "cluster_smiles": "F[Si:1](F)([SiH3])[SiH3:2]", "etchant_smiles": "[OH:3][O:4]C(C)=O.F", "numbered_atoms": "1 is the centre, 2 leaves it, and 3 or an atom like it attacks, and parts from 4. Protons on N, O, S and halogens are free to move, so the names are of the starting forms.", "total_charge": 0, "method": {"search": "A learned potential (OrbMol-v2), with a correction for the solvent that we fitted to DFT, searched at random for the complexes, intermediates and saddles, with protons passing directly or by way of the other molecules. It kept only paths on which the named etchant breaks the named bond, though a water may bind the centre too, and which leave the cluster's other bonds whole. So an attack by another of the molecules, on another bond or on a capping group may be faster. Most of that search ran on a quicker network that we taught to copy the potential, which then refined the lowest. All structures are closed shells, so no path by way of radicals, or of the solid's own electrons and holes, was searched.", "structures_and_vibrations": "B3LYP-D4 in PySCF, in a C-PCM continuum of water with SMD's radii (but at least 2 Å for metals), then converged the lowest candidates, followed each saddle downhill to both its ends by relaxations in short steps, and gave the vibrations, by differences of its forces. Its basis is def2-SVP on H to F, and def2-TZVP on heavier atoms without the main groups' f functions, with diffuse functions on N, chalcogens and halogens. Every structure, vibration and energy here is from DFT or beyond. ", "energies": "Final energies are single points by PySCF, in the def2-TZVPD basis with density fitting, in SMD's continuum of water at 25 °C, with SMD18's radii for Br and I and at least 2 Å for each metal. Elements past Kr have def2's scalar-relativistic core potentials, and there is no other relativity, no spin–orbit coupling and no counterpoise correction. The second continuum is C-PCM, with 1.2 times the van der Waals radii (1.32 Å for H, and at least 2.4 Å for metals) and no surface tensions. The values in a vacuum are on the same structures. There most ions with two or more negative charges don't bind their last electrons, which only the basis holds in. CCSD(T) is a composite estimate of its basis limit in a vacuum, with ωB97M-V's solvation energy added: Hartree–Fock in quadruple zeta, MP2's correlation extrapolated from triple and quadruple zeta (both by PySCF), and Psi4's DLPNO-CCSD(T) less its local MP2 in triple zeta, with its normal cut-offs, but for a tight one on pairs and looser ones on triples. The bases are jun-cc-pV(n+d)Z for H, B to F and Al to Cl, cc-pwCVnZ for the d block, and aug-cc-pwCVnZ less its highest diffuse shell for the heavier p block, with core potentials from Cu on. The d block's outer cores and the heavier p block's d shells are correlated, and other cores are frozen. On 14 small reactions of ours, the local approximation was 0.014 eV (0.6% of their mean size) from canonical CCSD(T) on average, and at most 0.04 eV (3%), and bound every complex a little too weakly.", "charges_and_bond_orders": "Charges, Wiberg's bond orders (both in intrinsic atomic orbitals) and frontier levels are ωB97M-V's in SMD. Atoms are numbered by their lines in that point's own structure, and angles are in degrees.", "free_energies": "A free energy adds to each method's energy the zero-point and thermal terms of a rigid rotor and harmonic oscillator, with Grimme's free-rotor entropy for soft modes, at 1 mol/L. Each state is the lowest arrangement that was found for it, with no symmetry number or entropy of conformers, so values are for one bond. Changes of conformer and of hydrogen bonds, the moves of protons away from an intermediate's centre or within the reactants' and products' complexes, and a metal's uptake of water are all taken to be fast.", "barriers_and_rates": "The barrier is the largest rise in free energy along the path, from the separate reactants, their complex, or any intermediate that is reached before that rise's top. B3LYP-D4, with estimated thermal terms, judges which minima off the path are so reached. But where such a minimum seemed deep enough to raise the barrier, and its way in lay within about 30 kJ/mol of that top, ωB97M-V at 25 °C settles it for all methods. Every method's barrier is along the path that is lowest by ωB97M-V, which needn't be its own lowest. Rates are Eyring's, with no tunnelling or recrossing. The continuum is that of pure water at 25 °C at every temperature, which is a rough stand-in for a hot or concentrated bath, and its own entropy is counted in the energy. Bringing molecules together costs a gas's entropy here, so a barrier from the separate reactants probably grows too fast with temperature, by roughly 15 kJ/mol in 100 K, and these rates give no reliable activation energy."}, "known_errors": "These calculations missed their check against measurements, in every method. On 31 measured rates of molecules in water, ωB97M-V's barriers are 13 kJ/mol (17%) off on average, which is over a hundredfold in rate. It orders 49 of 53 clearly different pairs of molecules' rates rightly, but its differences are about as far off as the measured ones are large. Against 19 etch rates of Si, Ge and their compounds, each taken as one site's barrier, it's 27 kJ/mol (30%) off, and orders only 16 of 21 clear pairs rightly, so it doesn't predict selectivities. Its 22 activation energies are 30 kJ/mol (51%) too low on average. No molecule tested an oxidation, fluoride's attack on Si, or any bond of Si or Ge but Si–O, and nothing tested HfO₂, ZrO₂, a low-k film or any III–V compound but AlN. For Si–Si and Si–H bonds, ωB97M-V's barriers are 4 kJ/mol (5%) off on average against five etch rates of silicon, in baths with no oxidant. In our oxidations by peroxides, ωB97M-V is on average 14 kJ/mol (about 12% of the barrier) above CCSD(T) at 100 highest saddles whose O–O is over 1.7 Å, by up to 49, but on average level with it at 292 shorter ones. So a barrier with a long O–O is probably too high, and its choice between two mechanisms with unlike O–O lengths is unreliable. The products' complex is the lowest oxidised form that was found, which may lie further steps beyond the last saddle. In our own tests, three new searches in place of the one, with an earlier and less thorough way of following them up, moved 102 barriers by 4 kJ/mol (6%) on average, 13 of them by over 10, and by at most 26. Converging and vibrating the structures again in a triple-zeta basis on every atom moved 21 smaller cases' barriers by 1.2 kJ/mol (1.4%) on average, and by at most 4. The forces leave out the grid's response. Adding it, on a finer grid, moved 34 structures' free energies by 0.3 kJ/mol on average (0.4% of a typical barrier), and by at most 3.", "separate_reactants": {"about": "The zero of every level is the cluster alone at 1 mol/L, and the etchant together with its waters at 1 mol/L, each in the continuum. That leaves out the coming together of C₂H₄O₃ and HF from a dilute bath, whose free energy is +7 kJ/mol by ωB97M-V at 1 mol/L, from three waters round each.", "cluster": {"centre": "Si2", "centre's_charge": 1.17, "centre's_neighbours": [{"atoms": "Si2–Si5", "group": "SiH₃, which leaves", "length_ang": 2.356, "bond_order": 0.94, "charge": 0.35}, {"atoms": "Si2–F1", "group": "F", "length_ang": 1.63, "bond_order": 0.62, "charge": -0.58, "hydrogen_bonds_accepted": 0, "angle_from_the_leaving_atom": 108}, {"atoms": "Si2–F3", "group": "F", "length_ang": 1.63, "bond_order": 0.62, "charge": -0.58, "hydrogen_bonds_accepted": 0, "angle_from_the_leaving_atom": 108}, {"atoms": "Si2–Si4", "group": "SiH₃", "length_ang": 2.356, "bond_order": 0.94, "charge": 0.35, "angle_from_the_leaving_atom": 120}], "highest_filled_eV": -9.652, "lowest_empty_eV": 0.825}, "etchant_with_its_waters": {"molecules": "C₂H₄O₃ + HF + 3 H₂O", "highest_filled_eV": -11.069}}, "mechanism": "oxidation in several steps", "lowest_path_found": [{"point": "the reactants' complex", "molecules": "Si₃H₆F₂ + C₂H₄O₃ + HF + 3 H₂O", "free_energy_at_25_C_kJ_per_mol": {"ωB97M-V": 19.0, "PBE0-D3(BJ)": 21.2, "r²SCAN-D4": 19.1, "LC-ωPBE-D3(BJ)": 19.3, "ωB97M-V in C-PCM": 21.0}, "energy_without_thermal_terms_by_ωB97M-V_kJ_per_mol": -33.3, "centre": "Si2", "centre's_charge": 1.14, "centre's_neighbours": [{"atoms": "Si2–Si5", "group": "SiH₃, which leaves", "length_ang": 2.357, "bond_order": 0.94, "charge": 0.36}, {"atoms": "Si2–F1", "group": "F", "length_ang": 1.642, "bond_order": 0.6, "charge": -0.57, "hydrogen_bonds_accepted": 1, "angle_from_the_leaving_atom": 110}, {"atoms": "Si2–F3", "group": "F", "length_ang": 1.639, "bond_order": 0.6, "charge": -0.59, "hydrogen_bonds_accepted": 0, "angle_from_the_leaving_atom": 106}, {"atoms": "Si2–Si4", "group": "SiH₃", "length_ang": 2.356, "bond_order": 0.94, "charge": 0.36, "angle_from_the_leaving_atom": 123}]}, {"point": "saddle 1", "what": "Between the two ends of its descents, Si2–O6 forms and H26 moves from O6 to O12.", "unstable_mode_per_cm": "330i", "that_mode_mostly_changes": ["O6–H26", "O12–H26"], "free_energy_at_25_C_kJ_per_mol": {"ωB97M-V": 35.5, "PBE0-D3(BJ)": 35.5, "r²SCAN-D4": 29.4, "LC-ωPBE-D3(BJ)": 34.4, "ωB97M-V in C-PCM": 42.3}, "energy_without_thermal_terms_by_ωB97M-V_kJ_per_mol": -19.0, "centre": "Si2", "centre's_charge": 1.13, "centre's_neighbours": [{"atoms": "Si2–Si5", "group": "SiH₃, which leaves", "length_ang": 2.345, "bond_order": 0.94, "charge": 0.35}, {"atoms": "Si2–F1", "group": "F", "length_ang": 1.651, "bond_order": 0.58, "charge": -0.58, "hydrogen_bonds_accepted": 1, "angle_from_the_leaving_atom": 112}, {"atoms": "Si2–F3", "group": "F", "length_ang": 1.677, "bond_order": 0.54, "charge": -0.62, "hydrogen_bonds_accepted": 0, "angle_from_the_leaving_atom": 100}, {"atoms": "Si2–Si4", "group": "SiH₃", "length_ang": 2.354, "bond_order": 0.94, "charge": 0.35, "angle_from_the_leaving_atom": 128}, {"atoms": "Si2–O6", "group": "O(O)", "length_ang": 2.232, "bond_order": 0.23, "charge": -0.45, "hydrogen_bonds_accepted": 1, "angle_from_the_leaving_atom": 81}], "other_changing_bonds": [{"atoms": "O6–H26", "length_ang": 1.257, "bond_order": 0.37}, {"atoms": "O12–H26", "length_ang": 1.163, "bond_order": 0.47}]}, {"point": "intermediate 1", "what": "an adduct", "molecules": "Si₃C₂H₉O₃F₂⁻ + HF + H₃O⁺ + 2 H₂O", "free_energy_at_25_C_kJ_per_mol": {"ωB97M-V": 35.0, "PBE0-D3(BJ)": 34.1, "r²SCAN-D4": 25.0, "LC-ωPBE-D3(BJ)": 35.7, "ωB97M-V in C-PCM": 46.4}, "energy_without_thermal_terms_by_ωB97M-V_kJ_per_mol": -27.2, "centre": "Si2", "centre's_charge": 1.15, "centre's_neighbours": [{"atoms": "Si2–Si5", "group": "SiH₃, which leaves", "length_ang": 2.363, "bond_order": 0.9, "charge": 0.32}, {"atoms": "Si2–F1", "group": "F", "length_ang": 1.675, "bond_order": 0.56, "charge": -0.58, "hydrogen_bonds_accepted": 1, "angle_from_the_leaving_atom": 119}, {"atoms": "Si2–F3", "group": "F", "length_ang": 1.731, "bond_order": 0.47, "charge": -0.65, "hydrogen_bonds_accepted": 0, "angle_from_the_leaving_atom": 89}, {"atoms": "Si2–Si4", "group": "SiH₃", "length_ang": 2.357, "bond_order": 0.92, "charge": 0.33, "angle_from_the_leaving_atom": 127}, {"atoms": "Si2–O6", "group": "O(O)", "length_ang": 1.868, "bond_order": 0.46, "charge": -0.51, "hydrogen_bonds_accepted": 1, "angle_from_the_leaving_atom": 87}]}, {"point": "saddle 2", "what": "Between the two ends of its descents, Si5–O6 forms, Si2–Si5 breaks, O6–O7 breaks and H29 moves from F11 to O10.", "unstable_mode_per_cm": "402i", "that_mode_mostly_changes": ["O6–O7", "Si5–O6"], "free_energy_at_25_C_kJ_per_mol": {"ωB97M-V": 58.0, "PBE0-D3(BJ)": 49.6, "r²SCAN-D4": 22.9, "LC-ωPBE-D3(BJ)": 71.5, "ωB97M-V in C-PCM": 68.4}, "energy_without_thermal_terms_by_ωB97M-V_kJ_per_mol": 1.9, "centre": "Si2", "centre's_charge": 1.23, "centre's_neighbours": [{"atoms": "Si2–Si5", "group": "SiH₃, which leaves", "length_ang": 2.416, "bond_order": 0.76, "charge": 0.36}, {"atoms": "Si2–F1", "group": "F", "length_ang": 1.686, "bond_order": 0.54, "charge": -0.57, "hydrogen_bonds_accepted": 2, "angle_from_the_leaving_atom": 124}, {"atoms": "Si2–F3", "group": "F", "length_ang": 1.709, "bond_order": 0.48, "charge": -0.64, "hydrogen_bonds_accepted": 0, "angle_from_the_leaving_atom": 88}, {"atoms": "Si2–Si4", "group": "SiH₃", "length_ang": 2.348, "bond_order": 0.91, "charge": 0.3, "angle_from_the_leaving_atom": 125}, {"atoms": "Si2–O6", "group": "O(O)", "length_ang": 1.752, "bond_order": 0.59, "charge": -0.54, "hydrogen_bonds_accepted": 0, "angle_from_the_leaving_atom": 75}], "other_changing_bonds": [{"atoms": "Si5–O6", "length_ang": 2.59, "bond_order": 0.14}, {"atoms": "O6–O7", "length_ang": 1.595, "bond_order": 0.77}, {"atoms": "O10–H29", "length_ang": 1.38, "bond_order": 0.28}, {"atoms": "F11–H29", "length_ang": 1.029, "bond_order": 0.53}]}, {"point": "the products' complex", "molecules": "Si₃H₆OF₃⁻ + C₂H₄O₂ + H₃O⁺ + 2 H₂O", "free_energy_at_25_C_kJ_per_mol": {"ωB97M-V": -542.4, "PBE0-D3(BJ)": -513.7, "r²SCAN-D4": -528.2, "LC-ωPBE-D3(BJ)": -531.4, "ωB97M-V in C-PCM": -535.3}, "energy_without_thermal_terms_by_ωB97M-V_kJ_per_mol": -613.9, "centre": "Si2", "centre's_charge": 1.62, "centre's_neighbours": [{"atoms": "Si2–Si5", "group": "SiH₃(O), which leaves", "length_ang": 3.035, "bond_order": 0, "charge": 1.02}, {"atoms": "Si2–F1", "group": "F", "length_ang": 1.72, "bond_order": 0.48, "charge": -0.63, "hydrogen_bonds_accepted": 0}, {"atoms": "Si2–F3", "group": "F", "length_ang": 1.641, "bond_order": 0.6, "charge": -0.59, "hydrogen_bonds_accepted": 0}, {"atoms": "Si2–Si4", "group": "SiH₃", "length_ang": 2.342, "bond_order": 0.9, "charge": 0.3}, {"atoms": "Si2–O6", "group": "O(Si)", "length_ang": 1.684, "bond_order": 0.66, "charge": -0.99, "hydrogen_bonds_accepted": 1}, {"atoms": "Si2–F11", "group": "F", "length_ang": 1.776, "bond_order": 0.42, "charge": -0.59, "hydrogen_bonds_accepted": 2}], "imaginary_modes_counted_as_real_per_cm": ["14i"]}], "barrier": {"at_25_C_kJ_per_mol": {"ωB97M-V": 58.0, "PBE0-D3(BJ)": 49.6, "r²SCAN-D4": 29.4, "LC-ωPBE-D3(BJ)": 71.5, "ωB97M-V in C-PCM": 68.4}, "range_over_the_methods_kJ_per_mol": 42.1, "that_range_as_percent_of_ωB97M-V's_barrier": 73, "by_ωB97M-V_it_runs": "from the separate reactants to saddle 2", "its_parts_by_ωB97M-V_kJ_per_mol": {"energy_in_a_vacuum": 14.4, "the_continuum": -12.6, "zero_point_energy": 1.3, "thermal_enthalpy": 0.3, "minus_T_times_entropy": 54.6}, "the_same_rise_by_the_structures'_B3LYP-D4_kJ_per_mol": 47.4}, "rates": [{"celsius": 25, "barrier_by_ωB97M-V_kJ_per_mol": 58.0, "log10_of_the_rate_per_second_with_1_mol_per_L_of_etchant_with_its_parts_together": {"ωB97M-V": 2.6, "PBE0-D3(BJ)": 4.1, "r²SCAN-D4": 7.6, "LC-ωPBE-D3(BJ)": 0.3, "ωB97M-V in C-PCM": 0.8}}, {"celsius": 80, "barrier_by_ωB97M-V_kJ_per_mol": 68.5, "log10_of_the_rate_per_second_with_1_mol_per_L_of_etchant_with_its_parts_together": {"ωB97M-V": 2.7, "PBE0-D3(BJ)": 4.0, "r²SCAN-D4": 6.9, "LC-ωPBE-D3(BJ)": 0.7, "ωB97M-V in C-PCM": 1.2}}], "net_reaction": {"about": "That bond's reaction with the neutral reagent, between separate molecules in the continuum with no explicit water, each at 1 mol/L but for water, which is pure. The path's own products may differ from these, as by taking up water. Against eight measured equilibria, ωB97M-V's net reactions are 28 kJ/mol (109%) too favourable for the four in which HF replaces a borate's OH, and 6 (47%) off on average for the rest.", "smiles": "CC(=O)OO + F[Si](F)([SiH3])[SiH3] >> CC(=O)O + F[Si](F)([SiH3])O[SiH3]", "free_energy_at_25_C_kJ_per_mol": {"ωB97M-V": -553.1, "PBE0-D3(BJ)": -524.6, "r²SCAN-D4": -532.9, "LC-ωPBE-D3(BJ)": -543.3, "CCSD(T)": -561.4, "ωB97M-V in C-PCM": -553.8}, "energy_without_thermal_terms_by_ωB97M-V_kJ_per_mol": -560.1}, "starts_in_the_search": 6467, "series": ["Si–SiH₃, with F or SiH₃ on the centre, in which what changes is the number of SiH₃ groups on the centre", "Si(SiH₃)–SiH₃, with H or F on the centre, in which what changes is the number of F groups on the centre", "Si(SiH₃)–SiH₃, with OH or F on the centre, in which what changes is the number of F groups on the centre", "MF₂ with two M′H₃ groups, one of which leaves, in which what changes is the elements M and M′", "Si(SiH₃)F₂–SiH₃ with each etchant"], "structures_ang": {"the separate cluster": ["F 0.910 0.989 1.767", "Si 0.670 0.075 0.439", "F 2.112 -0.649 0.212", "Si 0.292 1.518 -1.384", "Si -0.909 -1.588 0.980", "H 1.452 2.432 -1.536", "H -0.944 2.298 -1.127", "H 0.124 0.700 -2.611", "H -2.196 -0.929 1.316", "H -0.420 -2.374 2.141", "H -1.090 -2.474 -0.197"], "the reactants' complex": ["F -0.176 -0.546 -2.578", "Si 1.411 -0.351 -2.204", "F 2.065 -0.298 -3.707", "Si 2.216 -2.322 -1.196", "Si 1.745 1.784 -1.264", "O 0.055 -0.381 0.167", "O 0.754 -0.493 1.406", "C 0.467 0.514 2.262", "C 1.325 0.422 3.485", "O -0.359 1.374 2.034", "F -3.818 -0.577 1.009", "O -1.749 -2.193 0.413", "O -2.637 1.415 0.478", "O -2.303 1.352 -2.186", "H 3.127 -3.027 -2.134", "H 1.076 -3.209 -0.855", "H 2.966 -1.970 0.034", "H 0.455 2.512 -1.211", "H 2.706 2.545 -2.104", "H 2.305 1.643 0.101", "H -1.909 -2.658 -0.423", "H 0.701 0.608 4.370", "H 1.828 -0.550 3.561", "H 2.083 1.219 3.421", "H -1.970 2.196 -2.531", "H -0.657 -1.115 0.248", "H -3.300 0.323 0.775", "H -2.467 1.417 -0.504", "H -1.756 1.365 0.918", "H -2.582 -1.705 0.610", "H -1.603 0.707 -2.394"], "saddle 1": ["F -0.843 -0.251 -2.289", "Si 0.594 0.508 -1.999", "F 0.906 0.860 -3.609", "Si 2.388 -0.969 -1.624", "Si 0.307 2.678 -1.157", "O -0.051 0.012 0.080", "O 1.072 0.079 0.961", "C 0.818 0.750 2.098", "C 2.051 0.864 2.938", "O -0.273 1.212 2.379", "F -3.462 -1.163 1.264", "O -1.104 -2.124 0.507", "O -2.742 1.121 1.263", "O -1.158 -3.079 -1.941", "H 1.993 -2.122 -0.778", "H 3.515 -0.254 -0.972", "H 2.872 -1.485 -2.933", "H -1.130 2.874 -0.828", "H 0.708 3.712 -2.149", "H 1.109 2.882 0.075", "H -2.024 -1.900 0.797", "H 2.838 0.177 2.604", "H 2.416 1.900 2.854", "H 1.787 0.675 3.987", "H -1.149 -2.215 -2.390", "H -0.579 -1.106 0.309", "H -3.168 -0.164 1.252", "H -2.737 1.479 0.360", "H -1.794 1.134 1.558", "H -1.178 -2.575 -0.391", "H -1.980 -3.506 -2.230"], "intermediate 1": ["F 1.376 1.396 -0.853", "Si 1.204 -0.161 -1.449", "F 1.993 0.326 -2.911", "Si 2.955 -1.623 -0.853", "Si -0.715 -0.676 -2.728", "O 0.180 -0.578 0.057", "O 1.004 -0.625 1.251", "C 0.657 0.241 2.204", "C 1.568 0.135 3.388", "O -0.284 1.016 2.129", "F -3.670 -0.226 0.119", "O -2.070 -1.876 0.725", "O -2.135 1.806 0.519", "O -0.891 2.983 -1.346", "H 3.645 -2.130 -2.071", "H 2.486 -2.805 -0.081", "H 3.982 -0.922 -0.032", "H -0.336 -1.717 -3.723", "H -1.117 0.540 -3.490", "H -1.907 -1.168 -1.994", "H -2.050 -1.996 1.689", "H 2.042 1.117 3.543", "H 0.957 -0.092 4.275", "H 2.336 -0.635 3.250", "H 0.001 2.587 -1.283", "H -1.198 -1.459 0.481", "H -2.754 1.061 0.261", "H -1.696 2.249 -0.309", "H -1.390 1.410 1.081", "H -2.984 -0.987 0.403", "H -1.188 2.806 -2.254"], "saddle 2": ["F 1.896 0.048 0.499", "Si 0.825 -0.602 1.628", "F 2.145 -1.234 2.511", "Si 0.011 -2.685 0.910", "Si 0.134 0.518 3.655", "O -0.472 0.469 1.138", "O -0.854 0.435 -0.410", "C -2.146 0.353 -0.602", "C -3.091 0.257 0.547", "O -2.543 0.360 -1.784", "F -1.078 0.628 -3.675", "O 1.629 2.449 -0.964", "O 1.421 1.039 -3.080", "O 2.308 -1.113 -2.044", "H 1.106 -3.520 0.345", "H -0.547 -3.414 2.083", "H -1.067 -2.579 -0.107", "H 0.044 -0.544 4.697", "H -1.134 1.286 3.687", "H 1.241 1.438 4.040", "H 3.218 -1.342 -2.291", "H -2.969 1.133 1.200", "H -2.850 -0.631 1.149", "H -4.117 0.198 0.169", "H 1.796 0.140 -2.733", "H 0.828 2.954 -0.751", "H 1.668 1.737 -0.296", "H 1.460 1.675 -2.266", "H -1.670 0.507 -2.842", "H 0.460 0.894 -3.311", "H 2.347 -0.856 -1.103"], "the products' complex": ["F 1.469 -0.704 -3.508", "Si 1.078 0.010 -1.992", "F 2.629 0.521 -1.822", "Si -0.576 1.294 -3.043", "Si 0.950 -3.022 -1.980", "O 0.779 -1.499 -1.308", "O -1.185 1.969 0.911", "C -2.136 1.295 1.527", "C -3.187 2.161 2.146", "O -2.154 0.064 1.583", "F 0.745 0.750 -0.413", "O 2.583 0.950 1.635", "O 1.586 -1.285 2.748", "O -0.281 -1.647 1.099", "H 0.049 2.143 -4.094", "H -1.540 0.384 -3.720", "H -1.341 2.180 -2.128", "H 0.032 -3.200 -3.126", "H 2.351 -3.262 -2.391", "H 0.582 -3.963 -0.898", "H 0.122 -1.528 0.184", "H -3.939 1.549 2.657", "H -3.663 2.770 1.361", "H -2.713 2.855 2.857", "H 3.491 0.862 1.306", "H 2.023 -0.449 2.426", "H 2.020 0.940 0.835", "H 1.260 -1.090 3.641", "H -0.521 1.383 0.464", "H 0.477 -1.500 1.807", "H -0.990 -0.931 1.233"]}, "run_times": ["search by a learned potential (OrbMol-v2) plus a model of solvation (31 atoms): 1,066 s on 32 vCPUs (AMD EPYC).", "convergence of saddles, with the descents to their ends, by B3LYP-D4 in C-PCM water, in PySCF, 2 runs (31 atoms): 1,061 to 1,147 s each on 16 vCPUs (AMD EPYC).", "relaxation of the lowest candidates by B3LYP-D4 in C-PCM water, in PySCF, 3 runs (31 atoms): 610 to 861 s each on 16 vCPUs (AMD EPYC, Intel Xeon).", "vibrations by B3LYP-D4 in C-PCM water, in PySCF, 5 runs (31 atoms): 746 to 1,063 s each on 32 vCPUs (AMD EPYC, Intel Xeon).", "search by a learned potential (OrbMol-v2) plus a model of solvation, 3 runs (11 to 20 atoms): 17 to 1,059 s each on 16 vCPUs (AMD EPYC, Intel Xeon).", "relaxation of the lowest candidates by B3LYP-D4 in C-PCM water, in PySCF, 5 runs (8 to 20 atoms): 30 to 468 s each on 4 vCPUs (AMD EPYC).", "vibrations by B3LYP-D4 in C-PCM water, in PySCF, 4 runs (8 to 12 atoms): 50 to 282 s each on 4 vCPUs (AMD EPYC).", "vibrations by B3LYP-D4 in C-PCM water, in PySCF (20 atoms): 291 s on 16 vCPUs (AMD EPYC).", "search by a learned potential (OrbMol-v2) plus a model of solvation, 2 runs (8 to 9 atoms): 22 to 279 s each on 4 vCPUs (AMD EPYC).", "def2-TZVPD single points in PySCF, in four functionals in SMD water, and in ωB97M-V also in C-PCM and a vacuum, 5 runs (31 atoms): 685 to 946 s each on 8 vCPUs (AMD EPYC).", "def2-TZVPD single points in PySCF, in four functionals in SMD water, and in ωB97M-V also in C-PCM and a vacuum, 5 runs (8 to 20 atoms): 44 to 372 s each on 4 vCPUs (AMD EPYC)."]}